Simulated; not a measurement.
{"formula": "Bi2Te3", "space_group": "R-3m", "property": "doping limits", "method": {"name": "r²SCAN+rVV10 supercells of the charged native defects, at one k-point, corrected for their size, and set against HSE06's band edges, with the energies of some that come near setting a limit from a larger supercell of 95 atoms", "program": "VASP 6.6.1, with our DFT code for the band edges and the permittivity, and pydefect 0.10.1 for the correction", "known_error": "Where two crystals' limits differed by 0.75 eV or more, the one with the lower value had reached the higher measured carrier density in 26 of 26 p-type pairs, mostly against three oxides, and 36 of 47 n-type ones, and in wide gaps the limits can be too hopeful by 0.7 eV or more."}, "notes": ["The limits are from vacancies of Bi and Te; interstitial Bi and Te; the antisites Te on Bi and Bi on Te. Net charges are in brackets, with any spin. With its electrons paired, each is taken at its usual charges. Unpaired electrons are tried where one of those states has a level for them. A listed state needn't be the defect's stable one anywhere in the gap, and at a high charge may include carriers that the host traps beside it. The supercell has 50 atoms, and its images lie 11.6 Å apart. There, at one mean-value k-point, away from Γ, VASP relaxed 22 defect structures with PBEsol, and then, with r²SCAN+rVV10, each defect's best at each charge that it held. A relaxation stops, often at its first step in the second functional, once it is predicted to gain under 4 meV more in the first or 8 meV in the second, and that gain is counted. One that runs out of steps may have up to 50 meV left. The size correction (after Kumagai and Oba) uses a static permittivity of 23 to 101 by axis.", "A limit is the Fermi level at which the first of these native defects costs nothing, and says nothing of whether a dopant dissolves or is shallow.", "The remaining notes are on the crystal's structure and ground state.", "The ground state's two gaps alone don't show whether spin–orbit coupling has inverted the bands.", "Without spin–orbit coupling, the gap in r²SCAN+rVV10 of a compound of Pb, Bi or Po can be far wider than the real one, as it is in PbTe and Bi₂Te₃.", "With spin–orbit coupling a gap in r²SCAN+rVV10 is usually too narrow, unless the bands are inverted, so it needn't be nearer the real one than the gap without."], "caution": "The crystal's structure or ground state is in some doubt; see the notes after the results.", "structure": {"cell": {"a": 4.393, "c": 31.468}, "sites": [["Bi", "6c", 0, 0, 0.3982], ["Te", "3a", 0, 0, 0], ["Te", "6c", 0, 0, 0.2141]], "relaxed_in": "r²SCAN+rVV10", "starting_structure": "a measured one from the Crystallography Open Database"}, "values": {"host_band_gap_eV": 0.85, "p_type_limit_above_valence_band_eV": -0.15, "n_type_limit_below_conduction_band_eV": -0.02, "growth_for_these_limits": "the best for each doping"}, "ground_state": {"method": "r²SCAN+rVV10", "program": "our DFT code", "energy_above_hull_meV_per_atom": 0, "magnetic_order": "none"}, "notes_on_the_results": {"notes": ["Aligned by the mean electrostatic potential, HSE06's valence-band top lies 0.15 eV below r²SCAN+rVV10's, and its conduction-band bottom 0.02 eV above r²SCAN+rVV10's, whose gap is 0.68 eV with the supercell's settings. These values leave out spin–orbit coupling, which narrows the ground state's gap by 0.63 eV. The chemical potentials are bounded by the crystal's competing phases, calculated in our DFT code with r²SCAN+rVV10 at 0 K. Any lower form of its own formula is ignored.", "With r²SCAN+rVV10, VASP also relaxed the defects that come within 0.2 eV of setting a limit in a larger supercell, of 95 atoms whose images lie 15.2 Å apart, and corrected them likewise. That changed their energies by +0.26 eV for interstitial Bi (3+), +0.01 eV for Te on Bi (+), +0.31 eV for interstitial Bi (5+), +0.05 eV for the Te vacancy (2+), +0.08 eV for the Bi vacancy (3−) and +0.05 eV for Bi on Te (−). The results include those changes, while the structures and the other defects' energies are the first cell's. The first cell alone gave a p-type limit of −0.07 eV and an n-type limit of 0.01 eV. In our tests, doubling the cell once more moved such defects' pinning levels by 0.03 eV on average, either way, and by 0.16 at most.", "p-type limit: −0.15 eV, counted from the valence-band top into the gap, and so inside the band. Only with the Fermi level there would interstitial Bi (3+) and Te on Bi (+) cost nothing. By HSE06's edges that is too near the edge to tell whether p-type doping is hindered. This is in the growth that favours p-type doping most, with chemical potentials, counted from the elements at 0 K, of −0.67 eV for Bi and 0.00 eV for Te.", "In that growth, with the Fermi level at the valence-band top, the formation energies, in the order in which the donors would pin it, are 0.45 eV for interstitial Bi (3+), 0.15 eV for Te on Bi (+), 0.74 eV for the Te vacancy (2+) and 1.99 eV for interstitial Bi (5+). Where a defect costs more at a greater charge, by these energies it never takes that charge with the Fermi level in the gap. Interstitial Bi (3+) has 6 Te at 3.07 Å and 2 Bi at 3.58 Å.", "n-type limit: −0.02 eV, counted from the conduction-band bottom into the gap, and so inside the band. Only with the Fermi level there would the Bi vacancy (3−) and Bi on Te (−) cost nothing. By HSE06's edges that is too near the edge to tell whether n-type doping is hindered. This is in the growth that favours n-type doping most, with chemical potentials, counted from the elements at 0 K, of −0.14 eV for Bi and −0.36 eV for Te.", "In that growth, with the Fermi level at the conduction-band bottom, the formation energies, in the order in which the acceptors would pin it, are 0.05 eV for the Bi vacancy (3−), 0.02 eV for Bi on Te (−), 1.13 eV for the Te vacancy (2−), 2.40 eV for interstitial Te (2−) and 1.40 eV for the Te vacancy (−, spin 1/2). Around the Bi vacancy (3−), its 6 nearest Te (at first 3.06 to 3.26 Å away) move about 0.05 Å inwards.", "Interstitial Bi (4+) is left out, since it doesn't hold that charge here, and takes electrons from the valence band or from distant atoms. Whether a defect holds a charge was tested only in PBEsol or r²SCAN, so a state that is left out might be held with the Fermi level between r²SCAN's band edge and HSE06's. The p-type limit lies beyond r²SCAN's own band edge, so such a state could pin the Fermi level sooner. A hole or an electron in a wide orbital that is made of a band's own states is taken to move with that band's edge from r²SCAN to HSE06. The formation energies above include that change, which is 0.31 eV for interstitial Bi (5+) and 0.02 eV for the Te vacancy (−, spin 1/2).", "The remaining notes are on the crystal's structure and ground state.", "Learned potentials relaxed some other structures of this formula and put them higher, and DFT didn't calculate them, so one may still be lower."]}, "run_times": {"this_property": ["Our DFT code, r²SCAN single point, 2 runs (5 atoms): 4 s (64 k-points) and 5 s (338 k-points) on 4 vCPUs (AMD EPYC).", "Our DFT code, r²SCAN single point with band energies, 3 runs (5 atoms): from 5 s (144 k-points, bands at 23 k-points) to 10 s (144 k-points, bands at 94 k-points) on 4 vCPUs (AMD EPYC), summing to 21 s.", "Our DFT code, HSE06 single point with band energies (5 atoms, 100 k-points, bands at 6 k-points): 66 s on 16 vCPUs (AMD EPYC).", "Our DFT code, r²SCAN DFPT Γ-point phonons, permittivity and Born charges with their ground state (5 atoms, 338 k-points, 3,136-point k-mesh for the density and further k-points of its own for the field's response): 84 s on 16 vCPUs (AMD EPYC).", "pydefect, finite-size charge corrections, 37 runs: 2 to 4 s each on 4 vCPUs, summing to 90 s.", "Its runs, timed or not, include those on the perfect crystal, and any on an element, but not those behind its hull of competing phases."]}}